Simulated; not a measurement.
{"formula": "Rb3W2Cl9", "space_group": "P6_3/mmc", "property": "electric field gradients and quadrupole couplings", "method": {"name": "r²SCAN+U+rVV10 (U = 3 eV on W)", "program": "dft", "known_error": "In our tests on 74 crystals, none a known magnet or with a U, 83 quadrupole couplings lay typically 10% from the measured ones, but small ones can be far off, and in four salts with nearly degenerate d orbitals Fe's Mössbauer splittings were mostly 1.6 to 3 times too large."}, "notes": ["The gradients are for atoms at rest. Vzz is the tensor's principal value of largest size. A coupling is the size of eQVzz/h, for the isotope's tabulated quadrupole moment Q (Stone, IAEA, INDC(NDS)-0833, 2021). A site's number counts its element's sites in the structure's order.", "Spin–orbit coupling is left out, which can move the gradients at and beside W. In our tests it moved some heavy elements' by next to nothing, and Bi's in Bi₂Se₃ by over half.", "We haven't compared a gradient at W with measurement, so the known error doesn't cover it.", "The gradients are those of the magnetic state, whose order, uneven filling of the orbitals or slight distortion can give a site a gradient or an asymmetry that the structure's symmetry forbids. Where it makes a site's atoms differ, the largest is given. An NQR line leaves out the hyperfine field of that order, which would split it.", "The remaining notes are on the crystal's structure and ground state.", "The magnetic orders were compared without spin–orbit coupling, which is strong on W, and can change which is lowest.", "r²SCAN+U+rVV10 can choose the wrong magnetic order, or give one to a crystal that really has none."], "caution": "The crystal's structure or ground state is in some doubt; see the notes after the results.", "values": {"sites": {"Rb1": {"Vzz_1e21_V_per_m2": -2.18, "asymmetry": 0.0, "isotope": "87Rb", "quadrupole_coupling_size_MHz": 7.05, "highest_NQR_line_MHz": 3.52}, "Rb2": {"Vzz_1e21_V_per_m2": 1.73, "asymmetry": 0.0, "isotope": "87Rb", "quadrupole_coupling_size_MHz": 5.6, "highest_NQR_line_MHz": 2.8}, "W": {"Vzz_1e21_V_per_m2": -1.51, "asymmetry": 0.04}, "Cl1": {"Vzz_1e21_V_per_m2": -9.86, "asymmetry": 0.6, "Vzz_axis": "at right angles to c", "isotope": "35Cl", "quadrupole_coupling_size_MHz": 19.5, "highest_NQR_line_MHz": 10.3}, "Cl2": {"Vzz_1e21_V_per_m2": 11.4, "asymmetry": 0.03, "Vzz_axis": "towards a neighbouring W", "isotope": "35Cl", "quadrupole_coupling_size_MHz": 22.6, "highest_NQR_line_MHz": 11.3}}}, "structure": {"cell": {"a": 7.056, "c": 17.546}, "sites": [["Rb", "2b", 0, 0, 0.25], ["Rb", "4f", "1/3", "2/3", 0.0697], ["W", "4f", "1/3", "2/3", 0.6651], ["Cl", "6h", 0.4993, 0.9986, 0.25], ["Cl", "12k", 0.1698, 0.3396, 0.5888]], "relaxed_in": "r²SCAN+U+rVV10 (U = 3 eV on W)", "starting_structure": "a calculated one from the Materials Cloud three-dimensional crystals database, as copied in the data set Massive Atomic Diversity"}, "ground_state": {"method": "r²SCAN+U+rVV10", "program": "dft", "energy_above_hull_meV_per_atom": 0, "magnetic_order": "antiferromagnetic"}, "notes_on_the_results": {"notes": ["By Löwdin's projections, Cl1's p orbital along the axis of Vzz holds 1.94 electrons, and the two across it 1.77 each on average; Cl2's p orbital along the axis of Vzz holds 1.69 electrons, and the two across it 1.92 each on average. These counts move charge from anions to cations, so they compare only between sites with like neighbours, and to about 0.03 electron. In our tests such counts followed large changes of a gradient, but not always those of about 10%.", "The remaining notes are on the crystal's structure and ground state.", "The crystal's relaxation began in space group P6_3/m with 28 atoms in the primitive cell, and ended within 0.03 Å of the higher symmetry of space group P6_3/mmc.", "The lowest calculated mixture of competing phases rests on the fitted energy of W, with which that metal's compounds are usually off by 0.1 eV for each of its atoms, and seldom by over 0.3. Alloys and other metal-rich compounds of W are left out in r²SCAN+U+rVV10, and one of them might lower the mixture.", "The ground state's band edges weren't searched for again with spin–orbit coupling, so its gap with that may be too wide.", "The gap in r²SCAN+U+rVV10 may be too narrow, but a U on Mo or W can also open a gap in a crystal that is really a metal.", "A U works against bonds between atoms of Mo or W, and favours moments in their place: in our tests with r²SCAN, it removed the pairs of MoO₂'s measured structure, and took the real La₂Mo₂O₇ from 9 to 67 meV per atom above the hull. Here such atoms have moments and lie near enough to bond, so those moments, the structure and any gap may be false, and the crystal may seem more stable than it is."]}, "run_times": {"this_property": ["r²SCAN+U+rVV10 single point with electric field gradients (56 atoms, 36 k-points, spin-polarised): 99 s on 16 vCPUs (AMD EPYC).", "r²SCAN+U+rVV10 single point (56 atoms, 36 k-points, spin-polarised): 2.4 min on 16 vCPUs (AMD EPYC).", "Together these used 65 vCPU-minutes."]}}